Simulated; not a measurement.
{"series": "Selective deposition: MoO₂Br₂ [dibromodioxomolybdenum], with no inhibitor, on two surfaces. The first is each member in turn, and the second is amorphous SiO₂ with 4.1 OH per nm²", "what_changes": "the first surface", "about": "These values are gathered from the members' own records, and the series may have further members that aren't given here. A pair of members is compared in the methods that have both. The methods disagree on it if two put it in opposite orders, each by more than any stated margin, and it's otherwise too close to tell if one is within that margin. Signs are counted likewise. A percentage is null where the mean size is within the margin. Agreement between methods doesn't show that they're right.", "quantities": [{"quantity": "the precursor's binding energy on the first clean surface less that on the second, in eV, which is negative where the first binds it more strongly", "methods_and_checks": ["Plane-wave PAW DFT, on periodic slabs. Learned potentials quenched any glass and proposed the poses and paths, and r²SCAN+rVV10 refined the lowest, so it gives the structures, bond lengths and charges. The other functionals' energies are single points on those structures, with hybrids only where the slab has a gap. A lower pose or path may exist, and only a few sorts of first reaction were searched. This method's transition states missed our check against measurements: r²SCAN+rVV10 put 18 of 19, mostly of small molecules on silicon and metals, lower against the gas than experiments do, and was off by 0.38 eV on average (76% of their mean size, or 3.7 decades in a rate at 250 °C), and rev-vdW-DF2 by 0.30 eV (59%). A second check judged r²SCAN+rVV10's mean errors by pass marks that we fixed beforehand. Its measurements are mostly of small molecules, and its desorptions mostly of weakly bound ones, near 200 K. The 55 free-energy barriers to desorption from metals were 22% off, mostly too high, which passes, but is no better than guessing one value for all (rev-vdW-DF2 was 30% off, mostly too low, and misses). Without Au and Ag r²SCAN+rVV10's error is 32%, which would miss. The 31 on bare oxides and graphite were 18% off, which passes (rev-vdW-DF2 was 29% off, and misses). The 20 prefactors of desorption were 1.5 decades off, mostly too high, which only just passes, but is no better than guessing one value for all. The 16 free-energy barriers to a first reaction on metals were 26% off, mostly too low, which misses (rev-vdW-DF2 was 26% off, mostly too low, and misses). The 14 free-energy barriers to a layer's decomposition on metals were 51% off, mostly too high, which misses, and is no better than guessing one value for all (rev-vdW-DF2 was 50% off, and misses). The worst was four times too high, in a perfect layer that left its fragments no free site, and 3 more layers gave no value. The 10 chances that a precursor reacts at a collision were 4.2 decades off, too high in 8, which misses, and is no better than guessing one value for all (rev-vdW-DF2 was 4.0 decades off, too high in 8, and misses). About half of those references are our estimates from the dose that saturates a face, whereas the calculation is for its best site. The 12 chances that H₂ or CH₄ reacts at a collision with a metal were 1.6 decades off, too high in 12, which passes (rev-vdW-DF2 was 1.0 decades off, too high in 10, and passes). The 43 full layers' densities were 27% off, which misses. On metals the outcome was right for 42 of 43 molecules that react on heating, and 18 of 27 that leave whole, which misses. Another 5 of its slowest cases hadn't ended. No rate was checked for a precursor of Mo, Ru or Hf, on a native oxide, or for any precursor on a layer. These are calculated steps on ideal slabs, and no forecast of whether or where a film grows, even where the methods agree. A rule that we built on such steps called 22 of 50 published cases of selective deposition rightly (44%), where always saying “no selectivity” gets 25."], "members": [{"member": "Cu₂O(100) with 5.6 bridging OH per nm² (a model of copper's native oxide)", "note": "Its binding on oxidised Cu has these doubts. In r²SCAN+rVV10 both the bound molecule and the face have gained spin, so an electron has probably moved between them, and the binding includes that.", "r²SCAN+rVV10": -0.6, "rev-vdW-DF2": -0.08, "optB88-vdW": -0.02, "HSE06-D3(BJ)": -0.23}, {"member": "Si(100)-(2×1), with one H on each dimer atom", "note": "Our H-terminated Si(100) is taken to keep all its H, but a dimer's loss of H₂ costs only 2.2 eV on average in r²SCAN+rVV10. So a hot face has some bare dimers, whose reactions are left out, and can outweigh those that are given.", "r²SCAN+rVV10": 0.42, "rev-vdW-DF2": 0.41, "optB88-vdW": 0.5, "HSE06-D3(BJ)": 0.43}, {"member": "TiN(111), with a full layer of O in the places of the next N, and H on one O in three", "note": "Its binding on oxidised TiN has these doubts. The bound molecule is an ion, with a Bader charge of -0.5 e and no bond to the face. Its periodic images repel it, so a lone one would bind more strongly. Our oxidised TiN ends in a closed, ordered layer, in which each O is bonded to three Ti, with no terminal OH or open Ti. In r²SCAN+rVV10 at 250 °C, eight inhibitors reacted 3 to 26 decades more slowly on it than on our amorphous TiO₂, so a real, disordered oxide on TiN may be far more reactive.", "r²SCAN+rVV10": -0.37, "rev-vdW-DF2": -0.17, "optB88-vdW": -0.09}, {"member": "a disordered RuO₂ layer on Ru(0001), with 3.8 OH per nm² (a model of ruthenium's native oxide)", "note": "Its binding on oxidised Ru has these doubts. The bound molecule has a bond far longer than in the gas (Mo–Br, by 21%), so it's only loosely called whole. In r²SCAN+rVV10 the sizes of the face's moments grow by 3 μB in all under the bound molecule, and the binding includes that change.", "r²SCAN+rVV10": -1.55, "rev-vdW-DF2": -0.86, "optB88-vdW": -0.92}, {"member": "amorphous MoO₃ with 4.1 OH per nm² (a model of molybdenum's native oxide)", "note": "Its binding on oxidised Mo has these doubts. D3's coefficients for Mo switch near these structures, by a step of about 0.17 eV for each such atom, so HSE06-D3(BJ)'s values are less sure.", "r²SCAN+rVV10": -0.07, "rev-vdW-DF2": 0.03, "optB88-vdW": 0.07, "HSE06-D3(BJ)": 0.31, "ωB97M-V": 0.15}, {"member": "amorphous Si₃N₄ with 4.3 NH₂ and 4.3 NH per nm²", "r²SCAN+rVV10": -0.63, "rev-vdW-DF2": -0.52, "optB88-vdW": -0.46, "HSE06-D3(BJ)": -0.65}, {"member": "amorphous WO₃ with 4.1 OH per nm² (a model of tungsten's native oxide)", "note": "Its binding on oxidised W has these doubts. D3's coefficients for W switch near these structures, by a step of about 0.13 eV for each such atom, so HSE06-D3(BJ)'s values are less sure.", "r²SCAN+rVV10": 0.1, "rev-vdW-DF2": 0.24, "optB88-vdW": 0.24, "HSE06-D3(BJ)": 0.42, "ωB97M-V": 0.09}, {"member": "bare C54-TiSi₂(001)", "note": "Its binding on TiSi₂(001) has these doubts. The face has rearranged under the bound molecule, in that 2 of its Si–Si bonds parted. The binding includes that, and no barrier to it was searched for.", "r²SCAN+rVV10": -4.92, "rev-vdW-DF2": -4.65, "optB88-vdW": -4.43}, {"member": "bare Co(0001)", "note": "Its binding on Co(0001) has these doubts. The bound molecule has a bond far longer than in the gas (Mo–Br, by 21%), so it's only loosely called whole.", "r²SCAN+rVV10": -2.22, "rev-vdW-DF2": -1.75, "optB88-vdW": -1.48}, {"member": "bare Cu(111)", "r²SCAN+rVV10": -0.82, "rev-vdW-DF2": -0.28, "optB88-vdW": -0.08}, {"member": "bare Mo(110)", "note": "Its binding on Mo(110) has these doubts. The bound molecule has a bond far longer than in the gas (Mo–O, by 23%), so it's only loosely called whole.", "r²SCAN+rVV10": -4.77, "rev-vdW-DF2": -4.27, "optB88-vdW": -3.97}, {"member": "bare Pt(111)", "note": "Its binding on Pt(111) has these doubts. The bound molecule has a bond far longer than in the gas (Mo–Br, by 23%), so it's only loosely called whole. The program warned of the electronic state or energy of the bound molecule (unconfirmed nonmagnetic state).", "r²SCAN+rVV10": -1.23, "rev-vdW-DF2": -0.76, "optB88-vdW": -0.52}, {"member": "bare Ru(0001)", "note": "Its binding on Ru(0001) has these doubts. The bound molecule has a bond far longer than in the gas (Mo–Br, by 21%), so it's only loosely called whole.", "r²SCAN+rVV10": -3.39, "rev-vdW-DF2": -2.84, "optB88-vdW": -2.49}, {"member": "bare TiN(100)", "r²SCAN+rVV10": -3.98, "rev-vdW-DF2": -3.33, "optB88-vdW": -3.29}, {"member": "bare cubic TaN(100), distorted", "note": "Our TaN(100) has only three planes, which may be too few. ", "r²SCAN+rVV10": -5.87, "rev-vdW-DF2": -4.98, "optB88-vdW": -4.9}, {"member": "wurtzite CoO(0001) with 5.7 bridging OH per nm² (a model of cobalt's native oxide)", "note": "Its binding on oxidised Co has these doubts. The face has rearranged under the bound molecule, in that 2 of its Co–O and 1 of its O–H bonds parted. The binding includes that, and no barrier to it was searched for. On the cobalt oxide, rev-vdW-DF2 and optB88-vdW nearly close the slab's gap (to 0.1 and 0.2 eV, against 0.9 in r²SCAN+rVV10 and 2.6 in HSE06-D3(BJ)), so their values there deserve less trust. For two layers' loss by heat they put the products 0.4 to 1.1 eV (18 to 36%) below r²SCAN+rVV10's, where HSE06-D3(BJ) put them 0.3 eV above.", "r²SCAN+rVV10": -2.34, "rev-vdW-DF2": -1.93, "optB88-vdW": -1.9, "HSE06-D3(BJ)": -2.15}], "agreement": {"margin": 0.05, "all methods": {"on_each_member's_sign": {"agree": 14, "disagree": 1, "too_close_to_tell": 1}, "on_each_pair's_order": {"agree": 114, "disagree": 3, "too_close_to_tell": 3}}, "rev-vdW-DF2 against r²SCAN+rVV10": {"on_each_member's_sign": {"agree": 15, "disagree": 0, "too_close_to_tell": 1}, "on_each_pair's_order": {"agree": 117, "disagree": 2, "too_close_to_tell": 1}, "mean_difference": 0.406, "mean_absolute_difference_as_percent_of_the_mean_size": 19.6, "mean_absolute_difference_in_changes_between_members_as_percent_of_their_mean_size": 12.6}, "optB88-vdW against r²SCAN+rVV10": {"on_each_member's_sign": {"agree": 14, "disagree": 1, "too_close_to_tell": 1}, "on_each_pair's_order": {"agree": 116, "disagree": 2, "too_close_to_tell": 2}, "mean_difference": 0.531, "mean_absolute_difference_as_percent_of_the_mean_size": 25.5, "mean_absolute_difference_in_changes_between_members_as_percent_of_their_mean_size": 14.8}, "HSE06-D3(BJ) against r²SCAN+rVV10": {"on_each_member's_sign": {"agree": 5, "disagree": 1}, "on_each_pair's_order": {"agree": 13, "disagree": 0, "too_close_to_tell": 2}, "mean_difference": 0.208, "mean_absolute_difference_as_percent_of_the_mean_size": 31.0, "mean_absolute_difference_in_changes_between_members_as_percent_of_their_mean_size": 19.4}, "ωB97M-V against r²SCAN+rVV10": {"on_each_member's_sign": {"agree": 1, "disagree": 1}, "on_each_pair's_order": {"agree": 0, "disagree": 1}, "mean_difference": 0.105, "mean_absolute_difference_as_percent_of_the_mean_size": 135.3, "mean_absolute_difference_in_changes_between_members_as_percent_of_their_mean_size": 135.3}}}]}